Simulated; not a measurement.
{"material": "amorphous Si₅₃Al₄₇ oxynitride with 7% N", "nominal_atomic_percent": {"Al": 17.37, "N": 4.41, "O": 58.62, "Si": 19.59}, "how_its_cells_were_made": "The learned potential PET-MAD-S 1.6 cooled 6 melts of about 101 atoms (starting temperature 3800 to 4300 K) at 84 to 95 K/ps, with its pressure corrected to DFT's, to 45% of their starting temperature, and then to 300 K in a few ps. VASP, in r²SCAN+rVV10 without spin, then relaxed each glass's atoms and volume at 0 K. Springs kept the hot anions from pairing. So fast a quench leaves more disorder than a real glass has, and the composition may really crystallise or unmix.", "cell": "Number 6 of 6. One cell's values scatter about the glass's.", "atoms_in_the_cell": {"Al": 17, "N": 5, "O": 58, "Si": 20}, "structure": {"method": "A learned potential's quench, last relaxed in r²SCAN+rVV10 by our DFT code.", "cubic_cell_side_angstrom": 10.599, "positions_angstrom": {"Al": [[6.73, 0.34, 0.29], [10.47, 10.05, 0.74], [2.3, 3.18, 1.75], [9.23, 5.73, 5.4], [6.78, 0.49, 5.95], [1.51, 7.9, 9.76], [10.17, 2.16, 3.04], [2.78, 2.99, 7.64], [5.2, 7.36, 2.82], [8.42, 7.69, 1.74], [6.45, 6.59, 7.86], [7.69, 3.33, 7.01], [6.42, 5.41, 5.08], [4.24, 0.93, 8.29], [2.01, 2.27, 4.6], [4.12, 4.58, 3.85], [2.41, 5.97, 1.43]], "N": [[5.99, 6.68, 9.66], [5.42, 0.72, 4.64], [0.16, 0.55, 7.03], [3.63, 9.87, 2.88], [4.51, 9.72, 7.88]], "O": [[3.5, 7.34, 2.19], [6.8, 0.29, 7.72], [1.43, 3.79, 0.38], [1.68, 0.46, 4.66], [3.41, 1.99, 1.18], [3.31, 5.57, 5.06], [1.91, 8.96, 8.13], [6.74, 2.23, 6.04], [2.39, 6.61, 10.43], [3.0, 9.13, 5.61], [1.03, 2.9, 8.49], [6.87, 3.57, 8.53], [10.29, 4.94, 9.3], [5.48, 5.89, 3.61], [0.86, 5.79, 2.16], [10.21, 9.43, 4.88], [5.17, 0.96, 10.01], [3.12, 4.66, 7.53], [7.44, 2.04, 0.09], [5.55, 3.84, 4.75], [8.39, 8.61, 3.3], [9.83, 2.5, 10.22], [6.69, 8.21, 7.39], [5.46, 5.78, 6.62], [1.46, 2.77, 6.19], [6.09, 0.06, 1.92], [1.41, 8.74, 3.41], [2.45, 0.81, 8.14], [3.27, 4.61, 2.25], [1.24, 2.78, 3.12], [0.31, 10.3, 9.64], [4.22, 2.08, 6.74], [1.79, 9.08, 0.65], [10.1, 8.64, 1.83], [9.36, 2.92, 7.15], [8.19, 6.14, 8.47], [9.96, 1.5, 4.64], [6.36, 7.74, 1.51], [8.43, 7.43, 0.05], [8.79, 2.62, 2.14], [10.17, 6.07, 6.8], [3.49, 7.21, 7.27], [10.23, 6.99, 4.14], [7.55, 6.94, 5.06], [6.5, 9.36, 9.84], [8.6, 0.08, 0.54], [10.59, 7.48, 9.04], [4.32, 8.8, 0.32], [3.62, 2.74, 4.31], [7.82, 4.75, 5.97], [10.54, 0.97, 1.66], [5.4, 3.52, 0.23], [8.77, 6.07, 2.27], [7.69, 9.74, 5.46], [5.83, 8.73, 3.87], [7.7, 4.74, 0.12], [9.88, 4.58, 4.15], [3.68, 2.6, 9.12]], "Si": [[0.34, 3.59, 9.85], [10.34, 8.52, 3.52], [9.02, 1.71, 0.81], [5.27, 10.38, 3.27], [7.61, 6.21, 10.07], [0.19, 2.3, 7.16], [6.16, 9.49, 8.15], [1.15, 10.48, 8.3], [3.31, 8.79, 7.18], [3.74, 5.76, 6.59], [6.86, 3.49, 10.13], [10.14, 5.71, 3.01], [2.5, 9.65, 4.17], [0.06, 0.26, 5.37], [9.92, 6.21, 8.36], [5.08, 2.32, 5.28], [3.17, 8.86, 1.49], [7.38, 8.49, 4.56], [4.36, 2.31, 10.55], [5.73, 8.06, 0.0]]}}, "density": {"method": "The volume that VASP's r²SCAN+rVV10 gave after the learned potential's quench.", "known_error": "It was 4% from the measured density (root mean square) in 45 oxide glasses and dense films.", "g_per_cm3": 2.82}, "thermal_conductivity": {"method": "Calculated by the harmonic theory of Allen and Feldman, in r²SCAN+rVV10 without spin, by our plane-wave PAW DFT code. That relaxed the cell's atoms again at its volume, to 0.003 eV/Å, and found its force constants by perturbation theory, at 500 eV and Γ. They were interpolated to 4×4×4 wavevectors, with the long-ranged forces of the Born charges. A mode's diffusivity sums its couplings to the others by the heat flux, and we gave that sum's delta function a Gaussian's standard deviation of 1.6 meV, which is four spacings of the lower half of the modes. The modes have Bose–Einstein statistics, and the structure is frozen at every temperature. Anharmonicity, the long free paths of sound waves, any electrons' heat and a film's interfaces are left out.", "known_error": "It usually reads low, and it failed its check on films. For about 55 bulk oxide glasses at room temperature, it gave a median 0.8 of the measured value, and 0.65 to 1.1 for eight in ten. About a quarter of those were measured as diffusivities, which we multiplied by our own heat capacities. For 19 oxide and nitride films the median was 0.8 too, but that range was 0.5 to 1.6, and it predicted the changes between one laboratory's films no better than assuming none. In–Zn and In–Ga–Zn oxides read 0.45 to 0.75, and no oxide of Hf or Zr could be checked. Other temperatures are nearly unchecked, and the cold values can be much lower still, as Si₃N₄'s was at 100 K.", "at_300_k_w_per_m_k": 1.13, "along_x_y_and_z_at_300_k_w_per_m_k": [1.09, 1.13, 1.18], "by_temperature_w_per_m_k": {"100 K": 0.478, "150 K": 0.722, "200 K": 0.902, "250 K": 1.03, "300 K": 1.13, "400 K": 1.27, "500 K": 1.35, "600 K": 1.4}}, "dielectric_response": {"method": "Perturbation theory in r²SCAN+rVV10 by our DFT code, on a shifted 2×2×2 mesh, with the ions' part from the harmonic modes at Γ. One soft mode can dominate that part in a cell.", "known_error": "These weren't themselves checked against measurements. In 356 oxide cells both constants were a median 2% above those of a method in VASP, whose static constant erred by about 25% against measured oxides. That one was 1.6 to 1.8 times too high for five of nine films with much La or Zr, and only 0.4 to 0.6 of the four highest measured constants, those of Nb₂O₅, SrTa₂O₆, LaLuO₃ and a bismuth borate.", "electronic_dielectric_constant": 2.65, "static_dielectric_constant": 6.8, "mean_born_charges_e": {"Al": 2.82, "N": -2.01, "O": -1.76, "Si": 3.21}}, "run_times": ["r²SCAN+rVV10 relaxation, perturbation theory with a field and Allen–Feldman sums in our DFT code (100 atoms): 339 s on 16 vCPUs (AMD EPYC)."]}